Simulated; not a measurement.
{"formula": "KBr2Cl4", "space_group": "I-42d", "property": "band gap", "method": {"name": "HSE06, without phonons or spin–orbit coupling", "program": "dft", "known_error": "In our tests HSE06 and r²SCAN disagreed on which magnets are half-metals, as on Co₂MnSi and Co₂FeSi, and we have no test of one spin's gap against measurement."}, "notes": ["HSE06 exaggerates a metal's splitting of the spins, and can make a half-metal of one that really has no such gap, or no moments.", "The calculation keeps the crystal's symmetry, so it could miss a gap that needs orbitals or charges to order, or atoms to pair.", "The remaining notes are on the crystal's structure and ground state.", "Without a U, r²SCAN+rVV10 can turn an insulating oxide or halide with moments into a metal.", "r²SCAN+rVV10 can give a metal moments that are too large, or that the real one lacks, and can choose the wrong order."], "caution": "The crystal's structure or ground state is in some doubt; see the notes after the results.", "structure": {"cell": {"a": 9.86, "c": 8.67}, "sites": [["K", "4a", 0, 0, 0], ["Br", "8d", 0.3145, 0.25, 0.125], ["Cl", "16e", 0.0174, 0.6859, 0.9396]], "relaxed_in": "r²SCAN+rVV10", "starting_structure": "a calculated one from the Alexandria database"}, "values": {"band_gap_eV": 0.0, "gap_of_one_spin_eV": 3.92, "sizes_of_the_largest_moments_within_atomic_spheres_μB": {"Br": 0.16, "Cl": 0.1}}, "ground_state": {"method": "r²SCAN+rVV10", "program": "dft", "energy_above_hull_meV_per_atom": 88, "band_gap_eV": 0.0, "magnetic_order": "ferromagnetic", "kind_of_order_is_decided_in_this_method": false}, "notes_on_the_results": {"notes": ["It is a half-metal in HSE06: the majority spin has a gap of 3.92 eV, with the Fermi level about 0.4 eV above the gap's lower edge.", "In r²SCAN+rVV10 it isn't a half-metal.", "The remaining notes are on the crystal's structure and ground state.", "The magnetic order is undecided, since the lowest states are too close to rank with confidence."]}, "run_times": {"this_property": ["HSE06 single point with band energies (14 atoms, 32 k-points, bands at 3 k-points, spin-polarised): 35 s on 16 vCPUs (AMD EPYC)."]}}